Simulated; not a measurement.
{"formula": "Ta2Fe5SiB2", "space_group": "P4/mbm", "property": "Bader charges", "method": {"name": "r²SCAN, with Bader's analysis of the density", "program": "our DFT code", "known_error": "In our tests on over 100 crystals, our DFT code's and VASP's mean charges of an element differed by 0.01 e in the median, and by about 0.3 e at most, in perchlorates, where our DFT code's match a calculation with all the electrons."}, "notes": ["Sites are numbered by element in the order of the structure's list, and are given only where an element's atoms differ by 0.05 e or more.", "A Bader charge is not an oxidation state: in a salt it's usually smaller, and in an alloy it also counts how the atoms share the space.", "Our own script averages the atoms' charges, and gives any maximum of the density on a bond between two like atoms of a non-metal or metalloid to those atoms.", "Electrons between the atoms, as in an electride, count as an atom's unless the density has a maximum there.", "The values leave out spin–orbit coupling.", "The remaining notes are on the crystal's structure and ground state.", "r²SCAN puts the magnetic metals Cr, Fe and Co too low in energy beside many of their compounds, so one that has been made can seem unstable, most of all where that element is among its competing phases."], "values": {"mean_charges_e": {"Ta": 1.36, "Fe": -0.28, "Si": 0.13, "B": -0.74}, "charges_of_unlike_sites_e": {"Fe1": -0.23, "Fe2": -0.29}, "mean_basin_volumes_Å3": {"Ta": 12.1, "Fe": 10.7, "Si": 11.7, "B": 7.8}}, "structure": {"cell": {"a": 8.575, "c": 2.848}, "sites": [["Ta", "4g", 0.1764, 0.6764, 0], ["Fe", "2c", 0, 0.5, 0.5], ["Fe", "8j", 0.0673, 0.2146, 0.5], ["Si", "2a", 0, 0, 0], ["B", "4g", 0.3778, 0.8778, 0]], "relaxed_in": "r²SCAN", "starting_structure": "a calculated one from the Alexandria database"}, "ground_state": {"method": "r²SCAN", "program": "our DFT code", "energy_above_hull_meV_per_atom": 96, "magnetic_order": "none"}, "run_times": {"this_property": ["Our DFT code, r²SCAN single point with Bader charges (20 atoms, 384 k-points): 1.9 min on 4 vCPUs (AMD EPYC)."]}}